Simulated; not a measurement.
{"formula": "NH4GdP4O12", "space_group": "C2/c", "property": "band gap and magnetic moments under pressure", "method": {"name": "r²SCAN, from cells of slightly less and more volume with the shape and atoms relaxed, at 0 K", "program": "dft", "known_error": "In our tests of r²SCAN on nine mostly stiff crystals without moments, the gap's dE/d ln V was on average 1.0 eV from the measured one and its dE/dP 7 meV per GPa, though a soft crystal's error per GPa can be many times that, and those tests say nothing of a magnet's slopes."}, "notes": ["The remaining notes are on the crystal's structure and ground state.", "The gap in r²SCAN is typically 20 to 30% too narrow, by our tests.", "r²SCAN can choose the wrong magnetic order, or give one to a crystal that really has none."], "caution": "Some of these results are doubtful; see the notes after them.", "structure": {"cell": {"a": 7.851, "b": 12.494, "c": 10.505, "beta": 110.31}, "sites": [["N", "4e", 0, 0.1804, 0.25], ["H", "8f", 0.0574, 0.1306, 0.3321], ["H", "8f", 0.0985, 0.2271, 0.2344], ["Gd", "4e", 0, 0.8801, 0.25], ["P", "8f", 0.0403, 0.3297, 0.9974], ["P", "8f", 0.2172, 0.4784, 0.437], ["O", "8f", 0.0559, 0.2441, 0.5998], ["O", "8f", 0.0689, 0.4281, 0.9104], ["O", "8f", 0.1001, 0.3737, 0.4347], ["O", "8f", 0.1453, 0.0079, 0.424], ["O", "8f", 0.2087, 0.3021, 0.1128], ["O", "8f", 0.2238, 0.0283, 0.682]], "relaxed_in": "r²SCAN", "starting_structure": "a measured one from the Crystallography Open Database"}, "values": {"gap_slope_with_pressure_meV_per_GPa": null, "gap_slope_with_log_volume_eV": null, "least_direct_gap_slope_with_log_volume_eV": null, "log_moment_slope_with_log_volume": 0.0, "hydrostatic_bulk_modulus_GPa": 37.0}, "ground_state": {"method": "r²SCAN", "program": "dft", "energy_above_hull_meV_per_atom": 0, "band_gap_eV": 5.13, "magnetic_order": "ferromagnetic", "kind_of_order_is_decided_in_this_method": false}, "notes_on_the_results": {"notes": ["With 2% less and more volume (steps of 0.02 in ln V), and the shape and atoms relaxed, in the same magnetic order, the pressure changes by +0.78 and −0.70 GPa, which is a bulk modulus of 37.0 GPa. Each 1% of volume changes a by 0.34%, b by 0.44% and c by 0.20%, and the angles too.", "The r²SCAN gap changes by +74 meV when squeezed and by −92 meV when stretched. Those make no single slope. The squeezed side alone gives a dE/d ln V of −3.71 eV and the stretched side −4.61, and neither counts as a result.", "The least direct gap changes by +78 meV when squeezed and by −94 meV when stretched. Those make no single slope. The squeezed side alone gives a dE/d ln V of −3.91 eV and the stretched side −4.70, and neither counts as a result.", "The integral of the spin density's size, which is 0.32 μB per atom, changes by 0.00% when squeezed and by 0.00% when stretched, so d ln m/d ln V is 0.00. The net moment doesn't change.", "The remaining notes are on the crystal's structure and ground state.", "The magnetic order is undecided, since the lowest states are too close to rank with confidence."]}, "run_times": {"this_property": ["r²SCAN relaxation in a fixed cell, 7 runs (44 atoms, 100 k-points, spin-polarised): from 43 s (1 step) to 2.5 min (8 steps) on 16 vCPUs (AMD EPYC), summing to 12 min.", "r²SCAN single point with band energies, 3 runs (44 atoms, 100 k-points, spin-polarised): from 48 s (bands at 51 k-points) to 67 s (bands at 52 k-points) on 16 vCPUs (AMD EPYC), summing to 2.9 min.", "Together these used 4.0 vCPU-hours."]}}